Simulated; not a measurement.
{"formula": "Sc2TiAuN", "space_group": "P4/mmm", "property": "optical response and colour of a metal", "method": {"name": "r²SCAN", "program": "dft", "known_error": "In our tests on 21 metals, its reflectance near 633 nm missed the measured one by 4 percentage points in the median, but by 19 to 28 in copper, TiN and AuAl₂, and in an earlier test by 38 in VN."}, "notes": ["The spectrum is that of independent particles, without local fields or spin–orbit coupling. The free electrons' damping isn't calculated, but taken as 0.1 eV. The transitions between bands are smeared by 0.1 eV, and their lifetimes, which would smooth peaks and dips, are left out.", "A reflectance is a flat surface's at normal incidence, and the colour is that of its mirror reflection in daylight. They and ε are means over polarisations. The film is free-standing and has that mean ε, and the sunlight is AM1.5G. The sphere is far smaller than the wavelength, and a value for a range is a mean over photon energy.", "r²SCAN puts the filled d bands of Au too high, so any transitions from them begin too low, in a true metal by some tenths of an eV.", "The lowest plasmon is taken as the first energy at which ε₁ rises through zero with an ε₂ under 2, or under 5 if that zero is sharp. The strongest peak of energy loss can lie far higher. Over 8 eV ε₁ often grazes zero, so the plasmon can be many eV wide, and another zero could have counted. Its energy hasn't been tested against measurement."], "structure": {"cell": {"a": 4.369, "c": 4.133}, "sites": [["Sc", "2e", 0, 0.5, 0.5], ["Ti", "1a", 0, 0, 0], ["Au", "1c", 0.5, 0.5, 0], ["N", "1b", 0, 0, 0.5]], "relaxed_in": "r²SCAN", "starting_structure": "a calculated one from the Alexandria database"}, "values": {"unscreened_plasma_energy_of_free_electrons_eV": 2.87, "least_unscreened_plasma_energy_over_polarisations_eV": 2.48, "polarisation_of_plasmon_and_onset": "along c", "lowest_plasmon_eV": 13.43, "interband_onset_eV": null, "reflectance_percent": {"450 nm": 48, "550 nm": 52, "633 nm": 48, "650 nm": 47}, "permittivity_at_633_nm": {"ε1": 9.0, "ε2": 21}, "interband_ε2": {"0.5 eV": 34, "0.75 eV": 23, "1 eV": 27, "1.25 eV": 15, "1.5 eV": 15, "2 eV": 22, "3 eV": 11, "5 eV": 8.1}, "colour_CIELAB": {"L*": 76, "a*": 0, "b*": 3, "C*": 3}, "sunlight_absorbed_by_an_opaque_piece_percent": 51, "daylight_through_a_10_nm_film_percent": 25, "width_of_hyperbolic_range_eV": 0.0, "absorption_of_a_small_sphere_in_water_um2_per_um3": {"400 to 700 nm": 17, "700 to 1350 nm": 5.8}, "mean_interband_ε2_from_800_to_2500_nm": 22}, "ground_state": {"method": "r²SCAN", "program": "dft", "energy_above_hull_meV_per_atom": 42, "magnetic_order": "none"}, "notes_on_the_results": {"notes": ["The free electrons' plasma energy is 2.87 eV (2.5 across c and 3.5 along c). The plasmon is given for light polarised along c, where the crystal conducts best. That polarisation's ε₁ first rises through zero at 0.68 eV, but with an ε₂ of 30 that is too damped to count as a plasmon. The lowest zero that is sharp, or has little loss, is the plasmon at 13.43 eV.", "Up to 8 eV, the mean ε₂ of the transitions between bands has local peaks of 22 at 2.0 eV, 9.6 at 5.4 eV and 5.3 at 7.5 eV. For light polarised along c, the ε₂ of the transitions between bands is already over 1 at 0.3 eV, the lowest energy that is looked at, so no onset is given. A clear window, in which it stays under 1 just above the plasmon, is looked for only where the plasmon lies under 5 eV.", "At 633 nm, by axis, ε is 11 + 26i across c and 4.6 + 11i along c. Depending on the polarisation, it reflects 53% across c and 38% along c, a contrast of 16 points by the unrounded values.", "Between 0.5 and 5 eV, a small sphere of it in water absorbs with its most prominent peak at 3.24 eV, where its cross-section for each volume is 40 μm² per μm³ and ε is −0.70 + 6.0i for the polarisation that absorbs most. The sphere's plasmon needs ε₁ near −3.5 and a small ε₂.", "From 0.94 eV to 1.29 eV, ε₁ is negative for one polarisation and positive for another, and that is the widest of several such stretches. But to count as hyperbolic it has to be larger in size than ε₂ in both, and no such range is 0.05 eV wide. Within that stretch it comes nearest at 1.06 eV, where ε is 8.0 + 25i across c and −9.0 + 28i along c."]}, "run_times": {"this_property": ["r²SCAN single point with independent-particle optics (5 atoms, 686 k-points, 70 bands, k·p interpolation between the k-points): 35 s on 4 vCPUs (AMD EPYC)."]}}